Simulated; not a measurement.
{"formula": "Sb2S6O21", "space_group": "P-1", "property": "point defect", "of": {"defect": "Mg on Sb's site", "site": ["Sb", "2i", 0.2356, 0.0819, 0.7436]}, "method": {"name": "r²SCAN+rVV10 supercell at one k-point, searched from several starting structures in PBEsol, corrected for its size, and set against HSE06's band edges", "program": "VASP 6.6.1, with our DFT code for the band edges and the permittivity, and pydefect 0.10.1 for the correction", "known_error": "Twenty-four acceptors' levels were 0.26 eV from measured ones on average, and mostly too deep, and localised holes were up to 0.8 eV too deep; formation energies were 0.5 eV off for Schottky and Frenkel pairs, nearly all in halides, and a like calculation of neutral oxygen vacancies was 0.8 eV off."}, "notes": ["Charges from +1 to −1 were calculated, in a supercell of 116 atoms whose images lie 11.1 Å apart. There, at one mean-value k-point, away from Γ, VASP relaxed eleven defect structures with PBEsol, and then, with r²SCAN+rVV10, the best at each charge that the defect held. A relaxation stops, often at its first step in the second functional, once it is predicted to gain under 4 meV more in the first or 8 meV in the second, and that gain is counted. One that runs out of steps may have up to 50 meV left. The size correction (after Kumagai and Oba) uses a static permittivity of 7 to 22 by axis. Of two sites it is on the one that is lowest at a charge of −1, by 0.04 eV in PBEsol. Its other charges were started only there, and on another site its levels may differ.", "The remaining notes are on the crystal's structure and ground state.", "The gap in r²SCAN+rVV10 is typically 20 to 30% too narrow, by our tests.", "With spin–orbit coupling a gap in r²SCAN+rVV10 is usually too narrow, so it needn't be nearer the real one than the gap without."], "caution": "Some of these results are doubtful; see the notes after them.", "values": {"host_band_gap_eV": 5.97, "stable_charges": [0, -1], "further_charges_may_be_stable": true, "transition_levels": [{"charges": "0/-1", "above_valence_band_eV": 1.99, "below_conduction_band_eV": 3.99, "kind": "hole localised at the defect"}], "formation_energy_with_fermi_level_at_valence_band_top_eV": {"0": 1.28, "-1": 3.26}, "formation_energy_with_fermi_level_in_mid_gap_eV": 0.27, "growth_for_these_energies": {"favours_the_defect": "most", "chemical_potentials_from_elements_at_0_K_eV": {"Mg": -7.91, "Sb": -3.74}, "in_equilibrium_with": ["O₂ gas at 1000 K and 1 bar", "solid SO₃ from the Materials Project", "solid MgS₂O₇ from the Materials Project"]}, "unpaired_electrons": {"0": 1, "-1": 0}, "capture_of_a_carrier": {"charge_before": 0, "captures": "electron", "zero_phonon_line_eV": 3.99, "relaxation_energy_eV": 1.63, "mean_phonon_energy_meV": 71, "huang_rhys_factor": null, "classical_barrier_to_nonradiative_capture_eV": 0.86, "emission_peak_if_radiative_eV": 2.36, "emission_width_at_300_K_eV": 0.85}}, "structure": {"cell": {"a": 6.625, "b": 9.602, "c": 12.172, "alpha": 87.78, "beta": 83.79, "gamma": 83.77}, "sites": [["Sb", "2i", 0.211, 0.4079, 0.2856], ["Sb", "2i", 0.2356, 0.0819, 0.7436], ["S", "2i", 0.0878, 0.3231, 0.9243], ["S", "2i", 0.1097, 0.7005, 0.4563], ["S", "2i", 0.2863, 0.0247, 0.2078], ["S", "2i", 0.3464, 0.4357, 0.7556], ["S", "2i", 0.4301, 0.8091, 0.9096], ["S", "2i", 0.4722, 0.7721, 0.5469], ["O", "2i", 0.0026, 0.2937, 0.4357], ["O", "2i", 0.0548, 0.3405, 0.0404], ["O", "2i", 0.0667, 0.6255, 0.1454], ["O", "2i", 0.0818, 0.8239, 0.3876], ["O", "2i", 0.0891, 0.5694, 0.4009], ["O", "2i", 0.1129, 0.9655, 0.176], ["O", "2i", 0.1753, 0.1752, 0.8983], ["O", "2i", 0.2331, 0.5619, 0.7216], ["O", "2i", 0.2485, 0.1334, 0.2879], ["O", "2i", 0.272, 0.8993, 0.8556], ["O", "2i", 0.287, 0.4109, 0.8865], ["O", "2i", 0.299, 0.311, 0.7024], ["O", "2i", 0.3269, 0.8427, 0.6272], ["O", "2i", 0.3511, 0.6753, 0.4738], ["O", "2i", 0.3797, 0.7828, 0.0238], ["O", "2i", 0.3799, 0.092, 0.0929], ["O", "2i", 0.4093, 0.1442, 0.5287], ["O", "2i", 0.4009, 0.3499, 0.4057], ["O", "2i", 0.4305, 0.562, 0.2495], ["O", "2i", 0.448, 0.9139, 0.2375], ["O", "2i", 0.4889, 0.311, 0.1562]], "relaxed_in": "r²SCAN+rVV10", "starting_structure": "a measured one from the Crystallography Open Database"}, "ground_state": {"method": "r²SCAN+rVV10", "program": "our DFT code", "energy_above_hull_meV_per_atom": 0, "magnetic_order": "none"}, "notes_on_the_results": {"notes": ["Aligned by the mean electrostatic potential, HSE06's valence-band top lies 0.66 eV below r²SCAN+rVV10's, and its conduction-band bottom 0.37 eV above r²SCAN+rVV10's, whose gap is 4.95 eV with the supercell's settings. These values leave out spin–orbit coupling, which narrows the ground state's gap by 0.16 eV. Unless it is said below, a deep level stays put while those edges move, so its depth changes by that edge's shift.", "At the level (0/−1) the hole is localised on a pair of O that were 2.43 Å apart. Its energy is taken from the orbital that it empties, in the distorted cell with that orbital filled, since r²SCAN would spread it out, and moves with the valence-band top from r²SCAN to HSE06. It isn't known whether the defect can turn positive, since no starting structure put a second hole into the first one's distortion.", "At a charge of −1, it has 7 O at 2.05 to 2.49 Å, where Sb had 5 O at 2.10 to 2.49 Å. At a charge of 0 the defect has the localised hole. It is shared by two O, which close from 2.43 to 2.27 Å and hold 50% and 39% of its orbital. Another bond of 2.36 Å, between one O and one Sb, shortens by 0.17 Å.", "At a charge of 0 the defect can capture an electron from the conduction-band bottom, which frees 3.99 eV. The atoms then move, by 6.8 amu^½ Å in mass-weighted distance, and give 1.63 eV to phonons, so the emission peaks at 2.36 eV. Of that relaxation, 0.39 eV is the correction for the cell's size, mostly for the ions' polarisation beyond it. The motion and its forces are only those within the cell. By the forces that set off that motion, the phonons' mean energy is 71 meV, and so the Huang–Rhys factor is 23. That makes the band 0.80 eV wide at half its height in the cold, and 0.85 eV at 300 K. The two states' parabolas cross 0.86 eV up, which is the classical barrier to capture without light. Any error in HSE06's gap passes into these energies. Stiff modes rule the phonons' mean energy, and far softer ones the atoms' motion, so that Huang–Rhys factor can't be trusted. The electron is taken from its band's edge, though by this method it first traps itself in this crystal, by 2.63 eV, which would lower the zero-phonon line by as much. In our tests in GaN, this method's emission peaks were 0.15 to 0.9 eV too low.", "By this method a hole also traps itself in the perfect crystal, by 1.20 eV, so no more than the rest of its depth binds it to the defect.", "With the Fermi level at the valence-band top, the formation energy is 2.50 eV at a charge of +1. By these runs that charge is never stable, and in a larger cell the defect may not keep it.", "O₂ is taken as no richer than at 1000 K and 1 bar, and all else is at 0 K. With the Fermi level less than 2.71 eV below the conduction-band bottom its energy is below zero, so it would form until it had pushed the Fermi level back.", "Only the nearest neighbours are listed, so longer bonds may be left out. HSE06 often makes so wide a gap too narrow, by a few tenths of an eV or, in the widest, by over 2 eV, so levels may lie further from one edge or both than is given, and one just inside the true gap may be missed. The edges' error also passes into the formation energies of charged states, and of those with a shallow or localised carrier.", "The remaining notes are on the crystal's structure and ground state.", "The ground state's band edges weren't searched for again with spin–orbit coupling, so its gap with that may be too wide."]}, "run_times": {"this_property": ["Our DFT code, r²SCAN single point, 2 runs (58 atoms): 12 s (12 k-points) and 37 s (60 k-points) on 16 vCPUs (AMD EPYC).", "Our DFT code, r²SCAN single point with band energies, 3 runs (58 atoms): from 29 s (30 k-points, bands at 4 k-points) to 54 s (12 k-points, bands at 87 k-points) on 16 vCPUs (AMD EPYC), summing to 2.1 min.", "Our DFT code, HSE06 single point with band energies (58 atoms, 8 k-points, bands at 4 k-points): 6.4 min on 32 vCPUs (AMD EPYC).", "Our DFT code, r²SCAN DFPT Γ-point phonons, permittivity and Born charges with their ground state (58 atoms, 12 k-points, further k-points of its own for the field's response): 4.3 min on 16 vCPUs (AMD EPYC).", "pydefect, finite-size charge corrections, 19 runs: 2 to 4 s each on 4 vCPUs (AMD EPYC), summing to 53 s.", "Its runs, timed or not, include those on the perfect crystal, and any on an element, but not those behind its hull of competing phases."]}}